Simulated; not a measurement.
{"formula": "K2Hg3Sn2S8", "space_group": "Aea2", "property": "the band gap as a Kohn–Sham gap plus an explicit derivative discontinuity", "method": {"name": "the GLLB-SC potential, starting from the crystal as relaxed in r²SCAN+rVV10", "program": "GPAW 26.7.0", "run_in": "GLLB-SC", "in_general": "Kuisma and colleagues' potential (2010) models exact exchange, and jumps when an electron is added. It runs self-consistently on the ground state's structure, in any antiferromagnetic order, without spin–orbit coupling. Against measured gaps (Tran and Blaha's list, 2017), at measured cells, ours err by 0.35 eV without bias for 29 common s–p semiconductors. They average 0.8 eV too high for 19 wide-gap insulators, and 0.9 too low for four copper(I) compounds. GPAW gives the levels and the discontinuity, and our own scripts find the band edges. Any check in JDFTx uses pseudopotentials from an atomic solver of our own, since it can't read GPAW's files."}, "structure": {"cell": {"a": 19.596, "b": 9.959, "c": 8.32}, "sites": [["K", "8b", 0.1203, 0.213, 0], ["Hg", "4a", 0, 0, 0.3497], ["Hg", "8b", 0.2448, 0.4648, 0.1837], ["Sn", "8b", 0.1315, 0.2188, 0.5017], ["S", "8b", 0.0275, 0.2308, 0.3432], ["S", "8b", 0.124, 0.0163, 0.6608], ["S", "8b", 0.1331, 0.4212, 0.6614], ["S", "8b", 0.2308, 0.2158, 0.343]], "relaxed_in": "r²SCAN+rVV10", "starting_structure": "a measured one from the Crystallography Open Database"}, "values": {"band_gap_in_GLLB-SC_in_eV": 2.41, "excess_of_the_least_direct_gap_over_the_band_gap_in_GLLB-SC_in_eV": 0.66}, "notes_on_the_results": {"notes": ["Band gap in GLLB-SC, by GPAW, on the structure that r²SCAN+rVV10 gave: 2.41 eV, indirect, from the zone-boundary point k = (0, 1, 0) to Γ. The least direct gap is 3.08 eV, at Γ. Here k is in the reciprocal axes of the conventional cell.", "The Kohn–Sham levels lie 1.70 eV apart, and the derivative discontinuity raises the empty ones by 0.72 eV.", "Band gap in r²SCAN+rVV10 itself, by our DFT code in the ground state: 1.55 eV, indirect, from the zone-boundary point k = (0, 1, 0) to Γ."]}, "run_times": {"this_calculation": ["GPAW, GLLB-SC ground state and band-edge search (30 atoms, 16 k-points): 27 min on 16 vCPUs (Intel Xeon)."]}}